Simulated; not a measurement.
{"formula": "Cu3S2", "space_group": "P-42_1m", "property": "core-level shift in X-ray photoemission", "of": {"line": "S 2p", "reference": "2H-TaS₂, in space group 194"}, "method": {"name": "r²SCAN without spin–orbit coupling, with a core electron lifted to the Fermi level on one atom in a supercell of 40 atoms, and the valence electrons relaxed (ΔSCF). Our own script subtracts the reference crystal's result", "program": "VASP 6.6.1", "known_error": "Our only tests on magnets were ten lines of Fe, Co, Ni, NiO, Co₃Sn₂S₂, CuBi₂O₄ and VN (to which r²SCAN gives moments), of which divalent Cu's lay 1.5 eV below the measured one, and the others from 0.7 below to 0.4 above, while in ionic oxides without moments most lines were about 1 eV too high."}, "notes": ["A positive shift is a higher binding energy than the reference's. The initial-state part is from the level's depth in the ground state, and the screening part is positive where the hole is screened less well than in the reference. Satellites, vibrations and surfaces are left out.", "The level's depth is from the crystal's own cell, and the screening part from two runs of the supercell with the same settings, with the hole and without. There the hole's atom is a species of its own, and the others may have softer PAW files.", "The reference was calculated at its measured structure."], "caution": "The crystal's structure or ground state is in some doubt; see the notes after the results.", "values": {"binding_energy_from_the_fermi_level_eV": 161.66, "binding_energy_shift_eV": 0.85, "initial_state_part_eV": 1.09, "screening_part_eV": -0.25, "counted_from": "the Fermi level", "reference_counted_from": "the Fermi level"}, "structure": {"cell": {"a": 6.163, "c": 4.029}, "sites": [["Cu", "2a", 0, 0, 0], ["Cu", "4e", 0.1466, 0.6466, 0.2631], ["S", "4e", 0.276, 0.776, 0.7527]], "relaxed_in": "r²SCAN", "starting_structure": "a calculated one from the Alexandria database"}, "ground_state": {"method": "r²SCAN", "program": "our DFT code", "energy_above_hull_meV_per_atom": 0, "magnetic_order": "ferromagnetic", "kind_of_order_is_decided_in_this_method": false}, "notes_on_the_results": {"notes": ["The spins were started in the crystal's ferromagnetic order. The reference, 2H-TaS₂, is calculated with no moments allowed, so any shift includes what the moments themselves do.", "The remaining notes are on the crystal's structure and ground state.", "The magnetic order is undecided, since a rougher run with opposed spins, which are slight within the atomic spheres, ended near or below parallel spins and wasn't followed up. DFT often gives a metal weak moments that the real one lacks, so this one's may not be real."]}, "run_times": {"this_property": ["VASP, r²SCAN ground state with its core levels, 2 runs: 26 s (6 atoms, 900 k-points) and 1.8 min (10 atoms, 588 k-points, spin-polarised) on 16 vCPUs (Intel Xeon).", "VASP, r²SCAN ΔSCF core-level binding energy from a ground state and a core-hole run, 2 runs: 13 min (54 atoms, 48 k-points) and 19 min (40 atoms, 36 k-points, spin-polarised) on 16 vCPUs.", "Together these used 9.3 vCPU-hours.", "Its runs, timed or not, include those on its reference."]}}